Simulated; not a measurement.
{"formula": "TaNbRhCu", "space_group": "Pmmm", "property": "optical response and colour of a metal", "method": {"name": "r²SCAN", "program": "dft", "known_error": "In our tests on 21 metals, its reflectance near 633 nm missed the measured one by 4 percentage points in the median, but by 19 to 28 in copper, TiN and AuAl₂, and in an earlier test by 38 in VN."}, "notes": ["The spectrum is that of independent particles, without local fields or spin–orbit coupling. The free electrons' damping isn't calculated, but taken as 0.1 eV. The transitions between bands are smeared by 0.1 eV, and their lifetimes, which would smooth peaks and dips, are left out.", "A reflectance is a flat surface's at normal incidence, and the colour is that of its mirror reflection in daylight. They and ε are means over polarisations. The film is free-standing and has that mean ε, and the sunlight is AM1.5G. The sphere is far smaller than the wavelength, and a value for a range is a mean over photon energy. The dip is the lowest clear local minimum from 390 to 750 nm, and its place is only rough.", "r²SCAN puts the filled d bands of Cu too high, so any transitions from them begin too low, in a true metal by some tenths of an eV.", "The lowest plasmon is taken as the first energy at which ε₁ rises through zero with an ε₂ under 2, or under 5 if that zero is sharp. The strongest peak of energy loss can lie far higher. Over 8 eV ε₁ often grazes zero, so the plasmon can be many eV wide, and another zero could have counted. Its energy hasn't been tested against measurement."], "structure": {"cell": {"a": 3.882, "b": 3.954, "c": 3.948}, "sites": [["Ta", "1a", 0, 0, 0], ["Nb", "1d", 0.5, 0, 0.5], ["Rh", "1f", 0.5, 0.5, 0], ["Cu", "1g", 0, 0.5, 0.5]], "relaxed_in": "r²SCAN", "starting_structure": "a calculated one from the Alexandria database"}, "values": {"unscreened_plasma_energy_of_free_electrons_eV": 6.28, "least_unscreened_plasma_energy_over_polarisations_eV": 6.1, "polarisation_of_plasmon_and_onset": "none, as they are those of the mean ε", "lowest_plasmon_eV": 14.82, "interband_onset_eV": null, "reflectance_percent": {"450 nm": 50, "550 nm": 66, "633 nm": 70, "650 nm": 70}, "permittivity_at_633_nm": {"ε1": -16, "ε2": 26}, "dip_in_reflectance": {"wavelength_nm": 420, "reflectance_percent": 48}, "interband_ε2": {"0.5 eV": 72, "0.75 eV": 62, "1 eV": 46, "1.25 eV": 37, "1.5 eV": 36, "2 eV": 24, "3 eV": 14, "5 eV": 11}, "plasmonic_quality_−ε1/ε2_at_633_nm": 0.61, "colour_CIELAB": {"L*": 85, "a*": 0, "b*": 14, "C*": 14}, "sunlight_absorbed_by_an_opaque_piece_percent": 32, "daylight_through_a_10_nm_film_percent": 22, "width_of_hyperbolic_range_eV": 0.0, "absorption_of_a_small_sphere_in_water_um2_per_um3": {"400 to 700 nm": 15, "700 to 1350 nm": 3.5}, "mean_interband_ε2_from_800_to_2500_nm": 49}, "ground_state": {"method": "r²SCAN", "program": "dft", "energy_above_hull_meV_per_atom": 100, "magnetic_order": "none"}, "notes_on_the_results": {"notes": ["The free electrons' plasma energy is 6.28 eV (6.1 along a, 6.2 along b and 6.5 along c). The mean ε₁ first rises through zero at 2.94 eV, but with an ε₂ of 14 that is too damped to count as a plasmon. The lowest zero that is sharp, or has little loss, is the plasmon at 14.82 eV.", "Up to 8 eV, the mean ε₂ of the transitions between bands has a local peak of 16 at 3.3 eV. It is already over 1 at 0.3 eV, the lowest energy that is looked at, so no onset is given. A clear window, in which it stays under 1 just above the plasmon, is looked for only where the plasmon lies under 5 eV.", "At 633 nm, depending on the polarisation, it reflects 72% along a, 65% along b and 74% along c, a contrast of 9 points.", "The absorption of a small sphere of it in water has no strong, clear peak between 0.5 and 5 eV, but rises to 47 μm² per μm³ by 5 eV. The sphere's plasmon needs ε₁ near −3.5 and a small ε₂.", "From 2.66 eV to 3.62 eV, ε₁ is negative for one polarisation and positive for another, and that is the widest of several such stretches. But to count as hyperbolic it has to be larger in size than ε₂ in both, and no such range is 0.05 eV wide. Within that stretch it comes nearest at 2.88 eV, where ε is −2.8 + 14i along a, 2.1 + 11i along b and −1.2 + 15i along c."]}, "run_times": {"this_property": ["r²SCAN single point with independent-particle optics (4 atoms, 972 k-points, 486-point k-mesh for the optics, 67 bands, k·p interpolation between the k-points): 73 s on 4 vCPUs (Intel Xeon)."]}}